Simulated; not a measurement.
{"formula": "Ni2RuIr", "space_group": "I-4m2", "property": "relaxed structure and formation energy", "method": {"name": "r²SCAN", "program": "dft", "known_error": "On alloys and other crystals with few anions or none in our tests, it missed measured formation enthalpies by 0.05 eV per atom and volumes by 1.5% on average. Its competing phases and elements may have used any of our builds. Put on one zero, their energies agreed within 0.13 meV per atom in nine of ten, but about one magnetic run in fifty ended in another state."}, "notes": ["A learned potential took the relaxation's first steps, and DFT finished it. No distortion of lower symmetry was looked for, except any that an order of spins or orbitals brings, so the crystal may be unstable against one.", "The values with spin–orbit coupling rest on a further run, with no atom moved. All the others leave it out.", "The hull is built from a list of measured and predicted phases of these elements, in the same method. Most of those were relaxed by a learned potential and then loosely by DFT, which in a few left the potential's cell as it was.", "In our tests the cohesive energies of 22 transition metals missed by 0.4 eV per atom on average, and a compound carries its elements' errors in proportion.", "The states at the Fermi level are averaged over about 0.1 eV.", "A label such as Ni1 counts that element's sites, in the structure's order.", "The formation energy is relative to ferromagnetic fcc Ni, hcp Ru and fcc Ir.", "Our list of phases has no other structure of this formula, so none was compared."], "structure": {"cell": {"a": 3.609, "c": 7.48}, "sites": [["Ni", "2a", 0, 0, 0], ["Ni", "2c", 0, 0.5, 0.25], ["Ru", "2b", 0, 0, 0.5], ["Ir", "2d", 0, 0.5, 0.75]], "relaxed_in": "r²SCAN", "before_relaxation": {"source": "a calculated one from the Alexandria database", "space_group": "I-4m2", "cell": {"a": 3.652, "c": 7.545}, "sites": [["Ni", "2a", 0, 0, 0], ["Ni", "2c", 0, 0.5, 0.25], ["Ru", "2b", 0, 0, 0.5], ["Ir", "2d", 0, 0.5, 0.75]]}}, "values": {"formation_energy_eV_per_atom": 0.014, "energy_above_hull_meV_per_atom": 41, "cohesive_energy_eV_per_atom": 5.67, "band_gap_eV": 0.0, "states_at_fermi_level_per_eV_per_atom": 0.87, "unenhanced_sommerfeld_coefficient_mJ_per_K2_per_mol_of_atoms": 2.04, "density_g_per_cm3": 14.0, "volume_Å3_per_atom": 12.18, "magnetic_order": "none", "formation_energy_with_spin_orbit_eV_per_atom": 0.009, "band_gap_with_spin_orbit_eV": 0.0, "states_at_fermi_level_with_spin_orbit_per_eV_per_atom": 0.88, "dimensions_of_bonding": 3, "is_polar": false, "nearest_neighbours_Å": {"Ni–Ir": 2.55, "Ni–Ru": 2.55}, "neighbours": {"Ni1": "4 Ru at 2.55 Å, 4 Ni at 2.60 Å and 4 Ir at 2.60 Å [cuboctahedron]", "Ni2": "4 Ir at 2.55 Å, 4 Ni at 2.60 Å and 4 Ru at 2.60 Å [cuboctahedron]", "Ru": "8 Ni (4 at 2.55 and 4 at 2.60 Å) and 4 Ir at 2.60 Å [cuboctahedron]", "Ir": "8 Ni (4 at 2.55 and 4 at 2.60 Å) and 4 Ru at 2.60 Å [cuboctahedron]"}, "shortest_distances_of_other_pairs_Å": {"Ru–Ru": 3.61, "Ir–Ir": 3.61}, "lowest_mixture_of_other_formulas": [{"formula": "Ru2Ir", "space_group": "Cmcm", "share_of_atoms": 0.375, "formation_energy_eV_per_atom": -0.057, "structure_is_from": "Alexandria"}, {"formula": "Ni", "share_of_atoms": 0.375}, {"formula": "NiIr", "space_group": "I4_1/amd", "share_of_atoms": 0.25, "formation_energy_eV_per_atom": -0.021, "structure_is_from": "Alexandria"}], "energy_above_that_mixture_meV_per_atom": 41}, "notes_on_the_results": {"notes": ["No lower state came from starting with parallel or opposed spins."]}, "run_times": {"relaxation_and_ground_state": ["The learned potential PET-OMat, first guess at the structure, which DFT may not use (4 atoms): 11 s on 4 vCPUs (AMD EPYC).", "r²SCAN single point, 16 runs: from 6 s (4 atoms, 800 k-points, light settings) to 44 s (8 atoms, 400 k-points, spin-polarised, light settings) on 4 vCPUs (AMD EPYC), summing to 3.3 min.", "r²SCAN single point, 3 runs (8 atoms, spin-polarised, light settings): from 15 s (432 k-points) to 20 s (500 k-points) on 16 vCPUs (AMD EPYC), summing to 51 s.", "r²SCAN relaxation (4 atoms, 800 k-points, 5 steps): 12 s on 4 vCPUs (AMD EPYC).", "r²SCAN relaxation (4 atoms, 4,500 k-points, 4 steps): 14 s on 16 vCPUs (AMD EPYC).", "r²SCAN single point with band energies (4 atoms, 972 k-points, bands at 336 k-points): 19 s on 4 vCPUs (AMD EPYC).", "r²SCAN single point with density of states (4 atoms, 3,456 k-points): 23 s on 4 vCPUs (AMD EPYC).", "r²SCAN+SOC single point with density of states (4 atoms, 3,456 k-points): 24 s on 16 vCPUs (AMD EPYC).", "Together these used 41 vCPU-minutes."]}}